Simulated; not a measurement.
{"formula": "CsRbV2O6", "space_group": "C2/c", "property": "band gap", "method": {"name": "HSE06, without phonons or spin–orbit coupling, but for the values that name the coupling", "program": "dft"}, "notes": ["HSE06's band edges were sought on its k-mesh, at points where the ground state's bands lie at or near their edges, and where its own levels pointed to a narrower gap. So a place that symmetry doesn't fix is usually taken from those bands, and is only rough.", "Coordinates of k are in the reciprocal axes of the conventional cell."], "values": {"band_gap_eV": 4.51, "gap_type": "indirect", "valence_top_at": "zone-boundary point k = (0, 1, 0)", "conduction_bottom_at": "Γ", "least_direct_gap_eV": 4.59, "least_direct_gap_at": "near k = (0.5, 0, 0)", "band_gap_with_spin_orbit_eV": 4.51}, "structure": {"cell": {"a": 11.248, "b": 12.534, "c": 5.588, "beta": 90.77}, "sites": [["Cs", "4e", 0, 0.1115, 0.25], ["Rb", "4e", 0, 0.682, 0.25], ["V", "8f", 0.217, 0.4224, 0.2703], ["O", "8f", 0.1382, 0.3156, 0.2154], ["O", "8f", 0.1402, 0.1057, 0.742], ["O", "8f", 0.1783, 0.4736, 0.5602]], "relaxed_in": "r²SCAN", "starting_structure": "a calculated one from the Alexandria database"}, "ground_state": {"method": "r²SCAN", "program": "dft", "energy_above_hull_meV_per_atom": 18, "band_gap_eV": 3.29, "magnetic_order": "none"}, "notes_on_the_results": {"notes": ["Spin–orbit coupling doesn't change the gap in r²SCAN on this structure, and so is taken not to change HSE06's."], "on_the_method": {"known_error": "In our tests on 35 oxides of early transition metals to which it gave over 4 eV, HSE06's gap was always wider than the measured one, mostly an edge of absorption, by 1.0 eV on average."}}, "run_times": {"this_property": ["HSE06 single point with band energies (20 atoms, 16 k-points, bands at 2 k-points): 11 s on 16 vCPUs (AMD EPYC).", "r²SCAN+SOC single point with band energies (20 atoms, 24 k-points, with a search for the band edges over many further k-points): 22 s on 16 vCPUs (Intel Xeon).", "Together these used 8.8 vCPU-minutes.", "Of these, the runs added for a study of the band edges with spin–orbit coupling (methods run: r²SCAN+SOC) used 5.9 vCPU-minutes.", "A calculation may also rest on runs that weren't added for it."]}}